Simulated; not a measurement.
{"formula": "LaMg5Ag4", "space_group": "P4/mmm", "property": "plasma frequency and Fermi velocity", "method": {"name": "r²SCAN", "program": "The DFT code and BoltzTraP2 26.3.1", "known_error": "In our tests on 28 metals, its plasma frequencies missed the measured ones by 13% in the median and were mostly too high, most of all in the magnets Fe and FeSn, at 1.7 and 2.6 times the measured."}, "notes": ["BoltzTraP2 interpolated the bands from 1680 irreducible k-points. The sums over the Fermi surface are at 300 K, without spin–orbit coupling. The plasma frequency is Drude's, unscreened. All electrons are taken to have one mean free path λ, which isn't calculated. Correlations that make electrons heavier are left out."], "structure": {"cell": {"a": 3.322, "c": 18.487}, "sites": [["La", "1a", 0, 0, 0], ["Mg", "1d", 0.5, 0.5, 0.5], ["Mg", "2h", 0.5, 0.5, 0.1446], ["Mg", "2h", 0.5, 0.5, 0.3221], ["Ag", "2g", 0, 0, 0.2326], ["Ag", "2g", 0, 0, 0.4116]], "relaxed_in": "r²SCAN", "starting_structure": "a calculated one from the Alexandria database"}, "values": {"plasma_frequency_eV": 5.55, "rms_fermi_velocity_1e5_m_per_s": 6.84, "resistivity_times_mean_free_path_1e-16_ohm_m2": 12.1, "lowest_plasma_frequency_eV": 4.09, "highest_plasma_frequency_eV": 6.16, "resistivity_times_mean_free_path_along_best_axis_1e-16_ohm_m2": 10.3, "resistivity_times_mean_free_path_along_worst_axis_1e-16_ohm_m2": 18.5}, "ground_state": {"method": "r²SCAN", "program": "dft", "energy_above_hull_meV_per_atom": 44, "magnetic_order": "none"}, "notes_on_the_results": {"notes": ["The plasma frequency is 6.16 eV in the ab plane and 4.09 along c, with a root mean square of 5.55. On their own k-mesh, these sums have 0.51 states per eV and atom at the Fermi level.", "The resistivity times λ is 10.3 × 10⁻¹⁶ Ω m² in the ab plane and 18.5 along c, with a harmonic mean of 12.1."]}, "run_times": {"this_property": ["r²SCAN single point with band energies (10 atoms, 288 k-points, bands at 56 k-points): 17 s on 4 vCPUs (AMD EPYC).", "r²SCAN single point with band energies, 9 runs (10 atoms, 288 k-points): from 12 s (bands at 126 k-points) to 25 s (bands at 840 k-points) on 16 vCPUs (AMD EPYC), summing to 2.8 min.", "BoltzTraP2, band interpolation and Boltzmann transport, 5 runs (10 atoms): from 7 s (9 bands, 56 irreducible k-points) to 33 s (9 bands, 1,680 irreducible k-points) on 4 vCPUs (AMD EPYC), summing to 79 s.", "Together these used 51 vCPU-minutes."]}}